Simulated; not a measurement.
{"formula": "C7H11ClN2O2S", "space_group": "P-1", "property": "band gap", "method": {"name": "HSE06, without phonons or spin–orbit coupling, but for the values that name the coupling", "program": "dft", "known_error": "In our tests on crystals of molecules or rare-gas atoms, HSE06's gap was 2 to 4.6 eV narrower than our G₀W₀'s and 3.8 narrower than one measured band gap, though 0.3 above one edge of absorption."}, "notes": ["HSE06's band edges were sought on its k-mesh, at points where the ground state's bands lie at or near their edges, and where its own levels pointed to a narrower gap. So a place that symmetry doesn't fix is usually taken from those bands, and is only rough.", "Coordinates of k are in the reciprocal axes of the conventional cell."], "values": {"band_gap_eV": 4.31, "gap_type": "indirect", "valence_top_at": "zone-boundary point k = (0, 0, 0.5)", "conduction_bottom_at": "near k = (−0.29, 0.21, 0.3)", "least_direct_gap_eV": 4.34, "least_direct_gap_at": "zone-boundary point k = (0, 0, 0.5)", "band_gap_with_spin_orbit_eV": 4.31}, "structure": {"cell": {"a": 6.583, "b": 8.412, "c": 8.685, "alpha": 80.32, "beta": 86.1, "gamma": 83.79}, "sites": [["C", "2i", 0.067, 0.2976, 0.4458], ["C", "2i", 0.0952, 0.8655, 0.3459], ["C", "2i", 0.1947, 0.4972, 0.1881], ["C", "2i", 0.213, 0.8187, 0.6005], ["C", "2i", 0.2385, 0.0273, 0.1258], ["C", "2i", 0.2397, 0.8914, 0.4442], ["C", "2i", 0.3231, 0.7558, 0.8577], ["H", "2i", 0.0348, 0.547, 0.1848], ["H", "2i", 0.1668, 0.2497, 0.6758], ["H", "2i", 0.1757, 0.7921, 0.913], ["H", "2i", 0.2, 0.0661, 0.0048], ["H", "2i", 0.224, 0.4036, 0.1144], ["H", "2i", 0.2297, 0.1324, 0.1851], ["H", "2i", 0.2981, 0.5907, 0.1509], ["H", "2i", 0.3361, 0.6263, 0.853], ["H", "2i", 0.3673, 0.9607, 0.4037], ["H", "2i", 0.389, 0.9586, 0.1344], ["H", "2i", 0.4474, 0.7864, 0.9197], ["O", "2i", 0.0843, 0.9233, 0.1957], ["O", "2i", 0.3427, 0.8457, 0.7006], ["N", "2i", 0.0581, 0.2271, 0.5978], ["N", "2i", 0.0634, 0.7261, 0.6544], ["S", "2i", 0.2612, 0.4219, 0.3872], ["Cl", "2i", 0.362, 0.3088, 0.8024]], "relaxed_in": "r²SCAN+rVV10", "starting_structure": "a measured one from the Crystallography Open Database"}, "ground_state": {"method": "r²SCAN+rVV10", "program": "dft", "energy_above_hull_meV_per_atom": 233, "band_gap_eV": 3.49, "magnetic_order": "none"}, "notes_on_the_results": {"notes": ["Spin–orbit coupling doesn't change the gap in r²SCAN on this structure, and so is taken not to change HSE06's."]}, "run_times": {"this_property": ["HSE06 single point with band energies (48 atoms, 12 k-points, bands at 8 k-points): 31 s on 16 vCPUs (AMD EPYC).", "r²SCAN single point, 2 runs (48 atoms): 7 s (24 k-points) and 16 s (90 k-points) on 16 vCPUs (AMD EPYC).", "r²SCAN single point with band energies, 2 runs (48 atoms, 24 k-points): 9 s (bands at 22 k-points) and 19 s (bands at 86 k-points) on 16 vCPUs (AMD EPYC).", "r²SCAN+SOC single point with band energies (48 atoms, 24 k-points, with a search for the band edges over many further k-points): 22 s on 16 vCPUs (AMD EPYC).", "Together these used 28 vCPU-minutes.", "Of these, the runs added for a study of the band edges with spin–orbit coupling (methods run: r²SCAN, r²SCAN+SOC) used 19 vCPU-minutes.", "A calculation may also rest on runs that weren't added for it."]}}